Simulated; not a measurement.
{"formula": "Ba(BrO3)2", "space_group": "C2/c", "property": "band gap", "method": {"name": "HSE06, without phonons or spin–orbit coupling, but for the values that name the coupling", "program": "dft", "known_error": "In our tests on crystals other than halides to which it gave 4 to 6 eV, HSE06 missed 14 measured band gaps by 0.4 eV on average, nearly always too narrow, and 28 edges of absorption by as much, either way."}, "notes": ["HSE06's band edges were sought on its k-mesh, at points where the ground state's bands lie at or near their edges, and where its own levels pointed to a narrower gap. So a place that symmetry doesn't fix is usually taken from those bands, and is only rough.", "Coordinates of k are in the reciprocal axes of the conventional cell."], "structure": {"cell": {"a": 12.352, "b": 7.994, "c": 8.582, "beta": 129.47}, "sites": [["Ba", "4e", 0, 0.1473, 0.25], ["Br", "8f", 0.1908, 0.4864, 0.6863], ["O", "8f", 0.0975, 0.3397, 0.087], ["O", "8f", 0.1435, 0.052, 0.6505], ["O", "8f", 0.1894, 0.4055, 0.5059]], "relaxed_in": "r²SCAN", "starting_structure": "a measured one from the Crystallography Open Database"}, "values": {"band_gap_eV": 6.0, "gap_type": "indirect, but nearly direct", "valence_top_at": "Γ", "conduction_bottom_at": "zone-boundary point k = (0.5, 0.5, 0)", "least_direct_gap_eV": 6.02, "least_direct_gap_at": "near k = (0.64, 0, −0.04)", "band_gap_with_spin_orbit_eV": 5.99}, "ground_state": {"method": "r²SCAN", "program": "dft", "energy_above_hull_meV_per_atom": 119, "band_gap_eV": 4.88, "magnetic_order": "none"}, "notes_on_the_results": {"notes": ["The gap with spin–orbit coupling is HSE06's, less the 0.01 eV that the coupling takes from the gap in r²SCAN on this structure."]}, "run_times": {"this_property": ["HSE06 single point with band energies (18 atoms, 16 k-points, bands at 6 k-points): 15 s on 16 vCPUs (AMD EPYC).", "r²SCAN+SOC single point with band energies (18 atoms, 3×3×3 k-mesh, with a search for the band edges over many further k-points): 18 s on 16 vCPUs (AMD EPYC).", "Together these used 8.8 vCPU-minutes.", "Of these, the runs added for a study of the band edges with spin–orbit coupling (methods run: r²SCAN+SOC) used 4.8 vCPU-minutes.", "A calculation may also rest on runs that weren't added for it."]}}